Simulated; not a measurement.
{"formula": "MgCoBO4", "space_group": "Pnma", "property": "doping limits", "method": {"name": "r²SCAN supercells of the charged native defects, at one k-point, corrected for their size, and set against HSE06's band edges", "program": "VASP 6.6.1, with our DFT code for the band edges and the permittivity, and pydefect 0.10.1 for the correction", "known_error": "Where two crystals' limits differed by 0.75 eV or more, the one with the lower value had reached the higher measured carrier density in 26 of 26 p-type pairs, mostly against three oxides, and 36 of 47 n-type ones, and in wide gaps the limits can be too hopeful by 0.7 eV or more."}, "notes": ["A limit is the Fermi level at which the first of these native defects costs nothing, and says nothing of whether a dopant dissolves or is shallow.", "The remaining notes are on the crystal's structure and ground state.", "The gap in r²SCAN is typically 20 to 30% too narrow, by our tests."], "values": {"host_band_gap_eV": 4.4, "p_type_limit_above_valence_band_eV": 1.27, "n_type_limit_below_conduction_band_eV": null, "growth_for_these_limits": "the best for each doping", "are_only_lower_bounds": true}, "structure": {"cell": {"a": 9.837, "b": 5.682, "c": 4.319}, "sites": [["Mg", "4c", 0.2264, 0.25, 0.4898], ["Co", "4a", 0, 0, 0], ["B", "4c", 0.414, 0.25, 0.9151], ["O", "4c", 0.0532, 0.25, 0.7426], ["O", "4c", 0.4173, 0.25, 0.2526], ["O", "8d", 0.1501, 0.5398, 0.2782]], "relaxed_in": "r²SCAN", "starting_structure": "a guess, made by putting other elements into another crystal's structure, and relaxing or resizing it with learned potentials"}, "ground_state": {"method": "r²SCAN", "program": "our DFT code", "energy_above_hull_meV_per_atom": 0, "magnetic_order": "none"}, "notes_on_the_results": {"notes": ["The limits are from vacancies of Mg, Co, B and O; the vacancy of a whole BO₄ ion; interstitial Mg, Co, B and O; the antisites O on Mg, O on Co, O on B, Mg on O, Co on O, Co on Mg, B on O, B on Mg, Mg on Co and Mg on B. Net charges are in brackets, with any spin. With its electrons paired, each is taken at its usual charges, or, if it has none, at growing charges of both signs, up to one that is too great for it, and beyond 4 only as far as its ions' full charges lead. Unpaired electrons are tried where one of those states has a level for them. A listed state needn't be the defect's stable one anywhere in the gap, and at a high charge may include carriers that the host traps beside it. High spins are tried on an added Co atom, but seldom on those around a defect. No molecular ion was calculated as an interstitial. The supercell has 112 atoms, and its images lie 10.3 Å apart. There, at one mean-value k-point, away from Γ, VASP relaxed 195 defect structures with PBEsol, and then, with r²SCAN, each defect's best at each charge that it held. A relaxation stops, often at its first step in the second functional, once it is predicted to gain under 4 meV more in the first or 8 meV in the second, and that gain is counted. One that runs out of steps may have up to 50 meV left. The size correction (after Kumagai and Oba) uses a static permittivity of 6.6 to 9.0 by axis.", "Aligned by the mean electrostatic potential, HSE06's valence-band top lies 1.58 eV below r²SCAN's, and its conduction-band bottom 0.76 eV above r²SCAN's, whose gap is 2.07 eV with the supercell's settings. HSE06 may make the gap of a non-magnetic compound of Co far too wide, as it does that of pyrite, FeS₂, by over 1 eV, and the limits then too deep. The chemical potentials are bounded by the crystal's competing phases, calculated in our DFT code with r²SCAN at 0 K, and by O₂ at 1000 K and 1 bar, with free energies from CODATA and the NIST-JANAF tables. Any lower form of its own formula is ignored.", "p-type limit: 1.27 eV, counted from the valence-band top into the gap. With the Fermi level there, Co on Mg (+) costs nothing. This is in the growth that favours p-type doping most, with chemical potentials, counted from the elements at 0 K, of −4.94 eV for Mg, −1.76 eV for Co, −5.15 eV for B and −1.10 eV for O, in equilibrium with O₂ gas at 1000 K and 1 bar, solid Mg₃(BO₃)₂ from the Materials Project and solid MgCo₂O₄ from the Materials Project.", "In that growth, with the Fermi level at the valence-band top, the formation energies, in the order in which the donors would pin it, are −1.27 eV for Co on Mg (+), −0.64 eV for the O vacancy (2+), −0.36 eV for interstitial B (3+), −0.19 eV for interstitial Mg (2+), 0.00 eV for interstitial Co (3+), 0.47 eV for interstitial Co (2+, spin 3/2), 1.21 eV for Mg on O (4+), 1.22 eV for Co on O (3+, spin 2), 1.91 eV for Mg on O (3+, spin 1/2), 3.23 eV for B on O (4+, spin 1/2), 0.82 eV for the O vacancy (+, spin 1/2), 3.54 eV for the BO₄ vacancy (4+, spin 1/2), 1.93 eV for interstitial B (2+, spin 1/2), 3.53 eV for the BO₄ vacancy (3+, spin 2), 2.52 eV for Co on O (2+, spin 3/2), 3.93 eV for B on O (3+), 2.85 eV for Mg on O (2+), 1.52 eV for B on Mg (+), 4.32 eV for the BO₄ vacancy (2+, spin 5/2), 2.56 eV for interstitial Mg (+, spin 1/2), 5.94 eV for B on O (2+, spin 1/2), 3.96 eV for O on B (+, spin 1), 4.71 eV for Co on O (+, spin 1), 5.13 eV for O on Mg (+, spin 1/2), 6.35 eV for the BO₄ vacancy (+, spin 2) and 9.08 eV for B on O (+). Where a defect costs more at a greater charge, by these energies it never takes that charge with the Fermi level in the gap. Co on Mg (+) has 6 O at 1.92 to 2.05 Å, where Mg had 6 O at 2.02 to 2.14 Å.", "n-type limit: not settled, since a calculation gave no energy for interstitial O (2−), which might pin first. The structures that did settle put it at 1.10 eV or more, counted from the conduction-band bottom into the gap. With the Fermi level at that value, Mg on Co (−) costs nothing. This is with chemical potentials, counted from the elements at 0 K, of −4.85 eV for Mg, −1.21 eV for Co, −4.28 eV for B and −1.48 eV for O, in equilibrium with solid Mg₂B₂O₅ from the Materials Project, solid Co₃O₄ from the Materials Project and solid MgB₄O₇ from the Materials Project.", "In that growth, with the Fermi level at the conduction-band bottom, the formation energies, in the order in which the acceptors would pin it, are −1.10 eV for Mg on Co (−), −0.32 eV for the Co vacancy (3−), −0.05 eV for the Mg vacancy (2−), 0.45 eV for the Co vacancy (2−, spin 1/2), 0.82 eV for the B vacancy (3−), 0.76 eV for the B vacancy (2−, spin 1/2), 3.51 eV for O on Co (3−), 3.91 eV for O on B (3−), 1.49 eV for Mg on B (−), 1.65 eV for the B vacancy (−, spin 1), 1.71 eV for the Mg vacancy (−, spin 1/2), 3.85 eV for O on B (2−, spin 1/2), 4.15 eV for O on Co (2−, spin 1/2), 4.32 eV for O on Mg (2−), 4.80 eV for O on B (−, spin 1), 5.31 eV for O on Co (−, spin 1), 5.58 eV for O on Mg (−, spin 1/2), 8.25 eV for Co on O (−) and 8.42 eV for B on O (−). Where a defect costs more at a greater charge, by these energies it never takes that charge with the Fermi level in the gap. Mg on Co (−) has 6 O at 1.95 to 2.05 Å, where Co had 6 O at 1.88 to 1.95 Å.", "The BO₄ vacancy (5+), O on Mg (2+), O on Co (+), O on B (3+), O on B (2+), Co on O (5+), B on O (5+) and B on Mg (2+) are left out, since each doesn't hold that charge here, and takes electrons from the valence band or from distant atoms. Mg on O (+), O on Mg (4−), O on Mg (3−), O on Co (5−), O on Co (4−), O on B (5−), O on B (4−), Mg on O (2−), Mg on O (−), Co on O (3−), Co on O (2−), B on O (3−) and B on O (2−) are left out, since each doesn't hold that charge here, and gives electrons to the conduction band or to distant atoms. Co on O (4+) is left out, since it gave no energy, so a limit may in truth lie deeper in the gap. Whether a defect holds a charge was tested only in PBEsol or r²SCAN, so a state that is left out might be held with the Fermi level between r²SCAN's band edge and HSE06's. The p-type limit lies beyond r²SCAN's own band edge, so such a state could pin the Fermi level sooner. Co on B wasn't calculated, being neutral at the ions' usual charges. But such an added ion may take another charge, so a limit may be too hopeful. One of the runs for each of Co on O (3+, spin 2), Co on O (5+), B on O (5+) and Co on O (3−) gave no usable energy, so a cheaper form may have been missed."]}, "run_times": {"this_property": ["Our DFT code, r²SCAN single point (28 atoms, 40 k-points): 10 s on 4 vCPUs (Intel Xeon).", "Our DFT code, HSE06 single point with band energies (28 atoms, 48 k-points, bands at 2 k-points): 2.0 min on 16 vCPUs (Intel Xeon).", "Our DFT code, r²SCAN single point with band energies (28 atoms, 105 k-points, bands at 4 k-points): 15 s on 4 vCPUs (Intel Xeon).", "Our DFT code, r²SCAN DFPT Γ-point phonons, permittivity and Born charges with their ground state (28 atoms, 60 k-points, further k-points of its own for the field's response): 1.7 min on 16 vCPUs (Intel Xeon).", "pydefect, finite-size charge corrections, 255 runs: 1 to 3 s each on 4 vCPUs, summing to 11 min.", "Its runs, timed or not, include those on the perfect crystal, and any on an element, but not those behind its hull of competing phases."]}}